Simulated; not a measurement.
{"formula": "AgReO4", "space_group": "I4_1/a", "property": "electronic permittivity and Born charges", "method": {"name": "HSE06 perturbation theory, with the ions held, on the structure from r²SCAN", "program": "our DFT code", "known_error": "In our tests of HSE06 on 19 crystals without moments, the electronic permittivity was typically 2% from the measured one, and at worst 35% too low."}, "notes": ["The indices and the reflectance, at normal incidence, hold well below the gap and above the vibrations, and the polarisability is by Clausius and Mossotti's relation. A single permittivity is a mean over directions, and the single index and the reflectance follow from the mean electronic permittivity. The principal indices are listed lowest first, and the birefringence is their spread.", "Tensors have x along a and y in the plane of a and b, and a Born tensor is that of the atom at its site's listed position, with a row for each direction of the field.", "The structure's stability wasn't tested in HSE06.", "The values leave out spin–orbit coupling.", "The remaining notes are on the crystal's structure and ground state.", "r²SCAN puts Cu's and Ag's filled d levels too high, so such a compound's gap is typically 0.8 to 1.5 eV too narrow, and can close."], "structure": {"origin_choice": 2, "cell": {"a": 5.366, "c": 11.583}, "sites": [["Ag", "4a", 0, 0.25, 0.125], ["Re", "4b", 0, 0.25, 0.625], ["O", "16f", 0.1361, 0.02, 0.7097]], "relaxed_in": "r²SCAN", "starting_structure": "a measured one from the Crystallography Open Database"}, "values": {"electronic_permittivity": 3.88, "refractive_index": 1.97, "principal_refractive_indices": [1.966, 1.966, 1.976], "birefringence": 0.01, "reflectance_below_the_gap": 0.107, "electronic_polarisability_Å3_per_formula_unit": 9.75, "electronic_permittivity_tensor": [[3.87, 0, 0], [0, 3.87, 0], [0, 0, 3.91]], "born_charges_e": [{"site": "Ag", "mean": 1.52, "tensor": [[1.54, -0.08, 0], [0.08, 1.54, 0], [0, 0, 1.48]]}, {"site": "Re", "mean": 4.37, "tensor": [[4.2, 0.17, 0], [-0.17, 4.2, 0], [0, 0, 4.7]]}, {"site": "O", "mean": -1.47, "tensor": [[-1.17, 0.65, -0.67], [0.7, -1.7, 0.8], [-0.6, 0.83, -1.55]]}]}, "ground_state": {"method": "r²SCAN", "program": "our DFT code", "energy_above_hull_meV_per_atom": 0, "magnetic_order": "none"}, "repeats": [{"of": "the electrons' response", "report": ["VASP calculated the response to a field from finite fields in HSE06, on the structure from r²SCAN.", "Electronic permittivity ε∞, with the ions held: 3.87 in the plane of a and b and 3.92 along c, with a mean of 3.89. Well below the gap and above the vibrations, the mean gives a refractive index of 1.972, and the birefringence is 0.012, with the higher index for a field along c.", "Born charges in e, as means over directions: Ag +1.53, Re +4.30, O −1.46 (principal values −2.92, −0.79 and −0.66).", "VASP's response to a field is on a fixed k-mesh, and unlike our DFT code's has no test of its own error. We set its finite fields up to 2.5 times as strong as those from which VASP warns of tunnelling."]}], "run_times": {"this_property": ["Our DFT code, HSE06 single point (12 atoms, 32 k-points): 13 s on 16 vCPUs (AMD EPYC).", "Our DFT code, HSE06 DFPT permittivity and Born charges with their ground state (12 atoms, 32 k-points, further k-points of its own for the field's response): 49 s on 16 vCPUs (AMD EPYC).", "Together these used 17 vCPU-minutes."]}}